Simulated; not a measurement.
{"formula": "CsPuBr2Cl6", "space_group": "P-1", "property": "magnetic ordering temperature, exchange couplings and magnons", "method": {"name": "r²SCAN+U (U = 1 eV on Pu) fit to collinear orders' energies, with a classical Monte Carlo", "program": "The DFT code and UppASD 6.0.2", "known_error": "Our tests had too few crystals with such spins to give its error."}, "notes": ["These values belong to the calculated collinear order, which may well not be the real one, and another order would have others.", "The couplings are from the energies of collinear orders, with the relaxed crystal held. 14 runs were made, in cells of up to 20 atoms. The k-meshes have 30 to 36 points.", "The Curie–Weiss temperature is much rougher than an ordering temperature, and can have the wrong sign where couplings compete.", "With the same couplings, quantum spins S would have mean-field and Curie–Weiss temperatures (S + 1)/S times as large as these classical ones.", "With a U the couplings and magnons may still be too strong. Classical spins order too low, which can hide that in the temperature.", "The remaining notes are on the crystal's structure and ground state.", "With spin–orbit coupling a gap in r²SCAN+U is usually too narrow, so it needn't be nearer the real one than the gap without.", "r²SCAN+U can choose the wrong magnetic order, or give one to a crystal that really has none."], "caution": "Some of these results are doubtful; see the notes after them.", "values": {"curie_temperature_K": null}, "structure": {"cell": {"a": 6.949, "b": 7.295, "c": 7.505, "alpha": 83.56, "beta": 84.19, "gamma": 71.9}, "sites": [["Cs", "1a", 0, 0, 0], ["Pu", "1f", 0.5, 0, 0.5], ["Br", "2i", 0.1504, 0.4384, 0.0739], ["Cl", "2i", 0.1306, 0.1805, 0.5514], ["Cl", "2i", 0.4239, 0.8256, 0.2586], ["Cl", "2i", 0.4542, 0.7349, 0.7369]], "relaxed_in": "r²SCAN+U (U = 1 eV on Pu)", "starting_structure": "a calculated one from the Alexandria database"}, "ground_state": {"method": "r²SCAN+U", "program": "dft", "energy_above_hull_meV_per_atom": 71, "magnetic_order": "ferromagnetic", "kind_of_order_is_decided_in_this_method": false}, "notes_on_the_results": {"notes": ["The fit is too poor for any of the figures below to be given as a value. Such a misfit comes from couplings of more than two spins, from orbitals that are filled differently in different orders, or from longer couplings than could be fitted.", "They are fitted to E = −Σ J e·e over pairs of unit vectors, so a positive J favours parallel spins. There are 4 couplings, out to 8.4 Å, which take in those of longer bonds. Of the couplings, 3 are too small to tell from none, and taken as none. The fit misses the energies by 0.05 meV per spin, where those energies span 0.13 meV per spin. The spins are Pu 3.0 μB, by the orders' net moments. Spin–orbit coupling is left out, and the functional describes the f moments of Pu badly, so what follows may be far from the truth.", "The chief couplings in meV, each with the first atom's number of such neighbours: Pu–Pu +0.02 (2 at 8.37 Å).", "All of one atom's couplings add up to: Pu +0.04 meV.", "In the model this order is stable against every small turn, so no spiral, canting or other order lies lower.", "In a classical Monte Carlo (UppASD) it orders at 0.01 K, against 0.17 K in mean field. Its couplings of over a twentieth of the strongest join the spins only into chains. The Monte Carlo's figure then rests on what little holds the order together, and on the shape of the sample that was simulated, so it isn't given as a value. Whether and where the real crystal orders would also depend on quantum fluctuations and on the anisotropy, which is left out. The Curie–Weiss temperature is +0.17 K for these classical spins.", "Magnons, by UppASD's linear spin-wave theory without anisotropy: their band is 0.06 meV wide, and the long waves depend too much on distant couplings to be settled.", "The remaining notes are on the crystal's structure and ground state.", "The ground state's moments on plutonium are the spins alone, without the orbital moments that spin–orbit coupling brings. The real moments on plutonium, and their order, may be quite different, or they may vanish.", "The magnetic order is undecided, since the lowest states are too close to rank with confidence.", "The gap depends on the order: in r²SCAN+U and on the same k-points, another state, with opposed spins and no net moment, has a gap that is 0.08 eV wider."]}, "run_times": {"this_property": ["r²SCAN+U single point, 14 runs (20 atoms, spin-polarised): from 48 s (32 k-points) to 2.6 min (36 k-points) on 16 vCPUs (Intel Xeon), summing to 19 min.", "UppASD, classical Heisenberg Monte Carlo temperature scan with the model's ground state and spin waves (1 spin and 1 coupling per cell, supercells of some thousands of spins): 26 s on 16 vCPUs (AMD EPYC).", "Together these used 5.3 vCPU-hours."]}}